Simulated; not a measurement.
{"material": "AlAs₀.₈₁₂₅P₀.₁₈₇₅/Ge on GaAs(110)", "family": "junctions between semiconductors of different families", "design": {"substrate": "GaAs", "face": "110", "first": "AlAs0.8125P0.1875", "second": "Ge"}, "junction": "AlAs₀.₈₁₂₅P₀.₁₈₇₅/Ge on GaAs(110)", "substrate": "GaAs", "face": "110", "method": "VASP. Each layer is strained to the substrate's lattice and relaxed in r²SCAN+rVV10. Its band edges are HSE06's, plus the shift that spin–orbit coupling gives the valence edge in r²SCAN. A superlattice of the two, relaxed in r²SCAN, lines them up. An alloy's conduction edge is the centre of its lowest unfolded valley. Its valence edge comes from the centre of its cell's three top levels, split again by the standard three-band formula, with its parents' calculated splitting under this strain and the cell's own strength of spin–orbit coupling.", "check_against_measurements": {"summary": "Against 14 measured junctions between families, the barrier for holes missed by 0.38 eV on average and by up to 0.75. Ten have germanium or its tin alloy as one side, six of them from one laboratory, and all ten steps came out too large in size. Only two join a III–V to a II–VI, and both came out about 0.2 eV too small. The other two, with silicon and copper chloride, came out 0.6 eV too small, and silicon-rich layers were left out of these rules after that was seen. Ten were measured on (001), where the offset depends on the interface's make-up, and all were calculated on (110). Barriers for electrons missed by 0.34 on average, their changes were no better than predicting none, and the gaps weren't scored.", "properties": {"barrier for holes": {"bar": "missed, with values 0.38 eV off on average against a bar of 0.34, though its error in a change is 0.17 where predicting no change has 0.49", "least_change_taken_as_resolved": "0.65 eV"}}, "failed": {"barrier for electrons": "an error in a change of 0.34 eV, against a bar of 0.17 and 0.33 for predicting no change"}}, "limits": "The atoms are at rest and the interfaces abrupt. Each layer is taken as coherent and uniform, whether or not it could be grown so. This method's gaps are mostly too small, by up to about 0.3 eV in cubic III–V compounds, 0.5 in cubic II–VI ones and 0.9 in ZnO, so it can close a narrow gap that is really open. Real interfaces between families mix and dope each other, which is left out. Against the centre of the top levels in cells of 256 atoms, in r²SCAN without spin–orbit coupling, an alloy's valence edge was mostly within 0.04 eV, but up to 0.12 too low in alloys of very unlike anions, whose highest, partly localised level lay up to 0.18 above it. The small cell also mixes the valleys, so the conduction edge can lie 0.3 eV above the cell's lowest level, and is then uncertain by about 0.1.", "definition": "A barrier is the step in energy that a carrier meets in passing from the first layer into the second, as the mean of the superlattice's two interfaces. For electrons it is the second layer's conduction edge less the first's, and for holes the first layer's valence edge less the second's.", "barriers_eV": {"HSE06": {"electrons": 0.063, "holes": -1.314}, "HSE06 with spin–orbit coupling": {"electrons": 0.063, "holes": -1.338}}, "alignment_as_calculated": "of type II, with electrons in the first layer and holes in the second, whose edges lie 0.65 eV apart (within the method's error of touching), though its smaller barrier is near enough to zero for the method's error to change the type", "first_layer": {"material": "AlAs0.8125P0.1875", "cell": "one special quasirandom structure of 32 atoms", "unstrained_a_by_Vegards_law_A": 5.628, "mean_strain_in_plane_percent": 0.41, "strain_along_growth_axis_percent": -0.27, "mean_tensile_stress_in_plane_GPa": 0.7, "mean_bond_lengths_A": {"Al–As": 2.453, "Al–P": 2.391}, "band_gap_eV": {"HSE06": 2.058, "HSE06 with spin–orbit coupling": 1.986}, "HSE06_valleys_above_conduction_edge_eV": {"X": [0.0, 0.0, 0.01], "Δ": [0.14, 0.14, 0.17], "L": [0.85, 0.85, 0.92, 0.92], "Γ": [0.96]}, "splitting_of_top_two_valence_bands_from_its_parents_under_this_strain_eV": 0.034, "small_cells_own_highest_level_above_the_valence_edge_eV": 0.001, "structure_before_relaxing": {"cell_A": [[7.992, 0.0, 0.0], [0.0, 11.302, 0.0], [0.0, 0.0, 7.94]], "symbols": ["Al", "As", "Al", "As", "Al", "As", "Al", "As", "Al", "As", "Al", "As", "Al", "As", "Al", "P", "Al", "As", "Al", "As", "Al", "As", "Al", "P", "Al", "As", "Al", "As", "Al", "As", "Al", "P"], "positions_A": [[0.0, 0.0, 0.992], [0.0, 1.413, 2.977], [1.998, 2.826, 2.977], [1.998, 4.238, 0.992], [0.0, 0.0, 4.962], [0.0, 1.413, 6.947], [1.998, 2.826, 6.947], [1.998, 4.238, 4.962], [0.0, 5.651, 0.992], [0.0, 7.064, 2.977], [1.998, 8.476, 2.977], [1.998, 9.889, 0.992], [0.0, 5.651, 4.962], [0.0, 7.064, 6.947], [1.998, 8.476, 6.947], [1.998, 9.889, 4.962], [3.996, 0.0, 0.992], [3.996, 1.413, 2.977], [5.994, 2.826, 2.977], [5.994, 4.238, 0.992], [3.996, 0.0, 4.962], [3.996, 1.413, 6.947], [5.994, 2.826, 6.947], [5.994, 4.238, 4.962], [3.996, 5.651, 0.992], [3.996, 7.064, 2.977], [5.994, 8.476, 2.977], [5.994, 9.889, 0.992], [3.996, 5.651, 4.962], [3.996, 7.064, 6.947], [5.994, 8.476, 6.947], [5.994, 9.889, 4.962]]}, "structure_after_relaxing": {"cell_A": [[7.992, 0.0, 0.0], [0.0, 11.302, 0.0], [0.0, 0.0, 7.938]], "symbols": ["Al", "As", "Al", "As", "Al", "As", "Al", "As", "Al", "As", "Al", "As", "Al", "As", "Al", "P", "Al", "As", "Al", "As", "Al", "As", "Al", "P", "Al", "As", "Al", "As", "Al", "As", "Al", "P"], "positions_A": [[-0.007, 0.008, 0.992], [-0.009, 1.403, 3.0], [1.998, 2.81, 2.986], [1.998, 4.241, 0.992], [-0.0, -0.073, 4.961], [-0.009, 1.403, 6.922], [1.998, 2.81, 6.936], [1.998, 4.244, 4.961], [-0.002, 5.671, 0.992], [-0.006, 7.079, 2.998], [1.998, 8.499, 3.028], [1.998, 9.889, 0.992], [-0.043, 5.616, 4.961], [-0.006, 7.079, 6.924], [1.998, 8.499, 6.894], [1.998, 9.893, 4.961], [4.003, 0.008, 0.992], [4.005, 1.403, 3.0], [5.994, 2.846, 3.025], [5.994, 4.239, 0.992], [3.996, -0.073, 4.961], [4.005, 1.403, 6.922], [5.994, 2.846, 6.897], [5.994, 4.24, 4.961], [3.998, 5.671, 0.992], [4.002, 7.079, 2.998], [5.994, 8.508, 3.022], [5.994, 9.889, 0.992], [4.039, 5.616, 4.961], [4.002, 7.079, 6.924], [5.994, 8.508, 6.9], [5.994, 9.894, 4.961]]}}, "second_layer": {"material": "Ge", "cell": "four atoms", "unstrained_a_by_Vegards_law_A": 5.65, "mean_strain_in_plane_percent": 0.02, "strain_along_growth_axis_percent": 0.04, "mean_tensile_stress_in_plane_GPa": -0.0, "mean_bond_lengths_A": {"Ge–Ge": 2.447}, "band_gap_eV": {"HSE06": 0.806, "HSE06 with spin–orbit coupling": 0.711}, "HSE06_valleys_above_conduction_edge_eV": {"L": [0.0, 0.0, -0.0, -0.0], "Γ": [0.08], "Δ": [0.24, 0.24, 0.24], "X": [0.44, 0.44, 0.44]}, "r2SCAN_splitting_of_top_two_valence_bands_eV": 0.002, "structure_before_relaxing": {"cell_A": [[3.996, 0.0, 0.0], [0.0, 5.651, 0.0], [0.0, 0.0, 3.995]], "symbols": ["Ge", "Ge", "Ge", "Ge"], "positions_A": [[0.0, 0.0, 0.999], [0.0, 1.413, 2.996], [1.998, 2.826, 2.996], [1.998, 4.238, 0.999]]}, "structure_after_relaxing": {"cell_A": [[3.996, 0.0, 0.0], [0.0, 5.651, 0.0], [0.0, 0.0, 3.997]], "symbols": ["Ge", "Ge", "Ge", "Ge"], "positions_A": [[0.0, 0.0, 0.999], [-0.0, 1.413, 2.998], [1.998, 2.826, 2.998], [1.998, 4.238, 0.999]]}}, "superlattice_before_relaxing": {"cell_A": [[7.992, 0.0, 0.0], [0.0, 11.302, 0.0], [0.0, 0.0, 31.863]], "symbols": ["Al", "As", "Al", "As", "Al", "As", "Al", "As", "Al", "As", "Al", "As", "Al", "As", "Al", "P", "Al", "As", "Al", "As", "Al", "As", "Al", "P", "Al", "As", "Al", "As", "Al", "As", "Al", "P", "Al", "As", "Al", "As", "Al", "As", "Al", "As", "Al", "As", "Al", "As", "Al", "As", "Al", "P", "Al", "As", "Al", "As", "Al", "As", "Al", "P", "Al", "As", "Al", "As", "Al", "As", "Al", "P", "Ge", "Ge", "Ge", "Ge", "Ge", "Ge", "Ge", "Ge", "Ge", "Ge", "Ge", "Ge", "Ge", "Ge", "Ge", "Ge", "Ge", "Ge", "Ge", "Ge", "Ge", "Ge", "Ge", "Ge", "Ge", "Ge", "Ge", "Ge", "Ge", "Ge", "Ge", "Ge", "Ge", "Ge", "Ge", "Ge", "Ge", "Ge", "Ge", "Ge", "Ge", "Ge", "Ge", "Ge", "Ge", "Ge", "Ge", "Ge", "Ge", "Ge", "Ge", "Ge", "Ge", "Ge", "Ge", "Ge", "Ge", "Ge", "Ge", "Ge", "Ge", "Ge", "Ge", "Ge"], "positions_A": [[7.985, 0.008, 0.992], [7.983, 1.403, 3.0], [1.998, 2.81, 2.986], [1.998, 4.241, 0.992], [7.992, 11.229, 4.961], [7.983, 1.403, 6.922], [1.998, 2.81, 6.936], [1.998, 4.244, 4.961], [7.989, 5.671, 0.992], [7.985, 7.079, 2.998], [1.998, 8.499, 3.028], [1.998, 9.889, 0.992], [7.949, 5.616, 4.961], [7.985, 7.079, 6.924], [1.998, 8.499, 6.894], [1.998, 9.893, 4.961], [4.003, 0.008, 0.992], [4.005, 1.403, 3.0], [5.994, 2.846, 3.025], [5.994, 4.239, 0.992], [3.996, 11.229, 4.961], [4.005, 1.403, 6.922], [5.994, 2.846, 6.897], [5.994, 4.24, 4.961], [3.998, 5.671, 0.992], [4.002, 7.079, 2.998], [5.994, 8.508, 3.022], [5.994, 9.889, 0.992], [4.039, 5.616, 4.961], [4.002, 7.079, 6.924], [5.994, 8.508, 6.9], [5.994, 9.894, 4.961], [7.985, 0.008, 8.93], [7.983, 1.403, 10.938], [1.998, 2.81, 10.923], [1.998, 4.241, 8.93], [7.992, 11.229, 12.899], [7.983, 1.403, 14.859], [1.998, 2.81, 14.874], [1.998, 4.244, 12.899], [7.989, 5.671, 8.93], [7.985, 7.079, 10.936], [1.998, 8.499, 10.966], [1.998, 9.889, 8.93], [7.949, 5.616, 12.899], [7.985, 7.079, 14.861], [1.998, 8.499, 14.831], [1.998, 9.893, 12.899], [4.003, 0.008, 8.93], [4.005, 1.403, 10.938], [5.994, 2.846, 10.963], [5.994, 4.239, 8.93], [3.996, 11.229, 12.899], [4.005, 1.403, 14.859], [5.994, 2.846, 14.834], [5.994, 4.24, 12.899], [3.998, 5.671, 8.93], [4.002, 7.079, 10.936], [5.994, 8.508, 10.96], [5.994, 9.889, 8.93], [4.039, 5.616, 12.899], [4.002, 7.079, 14.861], [5.994, 8.508, 14.838], [5.994, 9.894, 12.899], [0.0, 0.0, 16.874], [0.0, 1.413, 18.873], [1.998, 2.826, 18.873], [1.998, 4.238, 16.874], [0.0, 0.0, 20.871], [0.0, 1.413, 22.87], [1.998, 2.826, 22.87], [1.998, 4.238, 20.871], [0.0, 0.0, 24.868], [0.0, 1.413, 26.867], [1.998, 2.826, 26.867], [1.998, 4.238, 24.868], [0.0, 0.0, 28.865], [0.0, 1.413, 30.863], [1.998, 2.826, 30.863], [1.998, 4.238, 28.865], [0.0, 5.651, 16.874], [0.0, 7.064, 18.873], [1.998, 8.477, 18.873], [1.998, 9.889, 16.874], [0.0, 5.651, 20.871], [0.0, 7.064, 22.87], [1.998, 8.477, 22.87], [1.998, 9.889, 20.871], [0.0, 5.651, 24.868], [0.0, 7.064, 26.867], [1.998, 8.477, 26.867], [1.998, 9.889, 24.868], [0.0, 5.651, 28.865], [0.0, 7.064, 30.863], [1.998, 8.477, 30.863], [1.998, 9.889, 28.865], [3.996, 0.0, 16.874], [3.996, 1.413, 18.873], [5.994, 2.826, 18.873], [5.994, 4.238, 16.874], [3.996, 0.0, 20.871], [3.996, 1.413, 22.87], [5.994, 2.826, 22.87], [5.994, 4.238, 20.871], [3.996, 0.0, 24.868], [3.996, 1.413, 26.867], [5.994, 2.826, 26.867], [5.994, 4.238, 24.868], [3.996, 0.0, 28.865], [3.996, 1.413, 30.863], [5.994, 2.826, 30.863], [5.994, 4.238, 28.865], [3.996, 5.651, 16.874], [3.996, 7.064, 18.873], [5.994, 8.477, 18.873], [5.994, 9.889, 16.874], [3.996, 5.651, 20.871], [3.996, 7.064, 22.87], [5.994, 8.477, 22.87], [5.994, 9.889, 20.871], [3.996, 5.651, 24.868], [3.996, 7.064, 26.867], [5.994, 8.477, 26.867], [5.994, 9.889, 24.868], [3.996, 5.651, 28.865], [3.996, 7.064, 30.863], [5.994, 8.477, 30.863], [5.994, 9.889, 28.865]]}, "superlattice_after_relaxing": {"cell_A": [[7.992, 0.0, 0.0], [0.0, 11.302, 0.0], [0.0, 0.0, 31.863]], "symbols": ["Al", "As", "Al", "As", "Al", "As", "Al", "As", "Al", "As", "Al", "As", "Al", "As", "Al", "P", "Al", "As", "Al", "As", "Al", "As", "Al", "P", "Al", "As", "Al", "As", "Al", "As", "Al", "P", "Al", "As", "Al", "As", "Al", "As", "Al", "As", "Al", "As", "Al", "As", "Al", "As", "Al", "P", "Al", "As", "Al", "As", "Al", "As", "Al", "P", "Al", "As", "Al", "As", "Al", "As", "Al", "P", "Ge", "Ge", "Ge", "Ge", "Ge", "Ge", "Ge", "Ge", "Ge", "Ge", "Ge", "Ge", "Ge", "Ge", "Ge", "Ge", "Ge", "Ge", "Ge", "Ge", "Ge", "Ge", "Ge", "Ge", "Ge", "Ge", "Ge", "Ge", "Ge", "Ge", "Ge", "Ge", "Ge", "Ge", "Ge", "Ge", "Ge", "Ge", "Ge", "Ge", "Ge", "Ge", "Ge", "Ge", "Ge", "Ge", "Ge", "Ge", "Ge", "Ge", "Ge", "Ge", "Ge", "Ge", "Ge", "Ge", "Ge", "Ge", "Ge", "Ge", "Ge", "Ge", "Ge", "Ge"], "positions_A": [[7.989, -0.038, 0.993], [7.982, 1.312, 3.033], [1.998, 2.708, 2.996], [1.998, 4.182, 1.026], [7.992, 11.143, 4.986], [7.983, 1.322, 6.937], [1.998, 2.728, 6.935], [1.998, 4.161, 4.959], [7.991, 5.617, 1.003], [7.984, 6.994, 3.032], [1.998, 8.404, 3.053], [1.998, 9.835, 1.042], [7.948, 5.53, 4.983], [7.986, 6.996, 6.94], [1.998, 8.414, 6.901], [1.998, 9.81, 4.974], [3.998, -0.038, 0.993], [4.006, 1.312, 3.033], [5.994, 2.748, 3.049], [5.994, 4.184, 1.044], [3.996, 11.143, 4.986], [4.004, 1.322, 6.937], [5.994, 2.762, 6.903], [5.994, 4.157, 4.972], [3.997, 5.617, 1.003], [4.004, 6.994, 3.032], [5.994, 8.418, 3.04], [5.994, 9.836, 1.026], [4.039, 5.53, 4.983], [4.002, 6.996, 6.94], [5.994, 8.423, 6.905], [5.994, 9.811, 4.972], [7.986, -0.075, 8.94], [7.983, 1.322, 10.946], [1.998, 2.726, 10.911], [1.998, 4.16, 8.924], [7.992, 11.133, 12.896], [7.983, 1.337, 14.842], [1.998, 2.755, 14.878], [1.998, 4.156, 12.879], [7.99, 5.586, 8.94], [7.986, 6.996, 10.943], [1.998, 8.413, 10.949], [1.998, 9.809, 8.925], [7.948, 5.52, 12.898], [7.984, 7.018, 14.841], [1.998, 8.45, 14.821], [1.998, 9.807, 12.865], [4.002, -0.075, 8.94], [4.004, 1.322, 10.946], [5.994, 2.761, 10.946], [5.994, 4.158, 8.925], [3.996, 11.133, 12.896], [4.004, 1.337, 14.842], [5.994, 2.795, 14.824], [5.994, 4.153, 12.867], [3.998, 5.586, 8.94], [4.002, 6.996, 10.943], [5.994, 8.422, 10.944], [5.994, 9.809, 8.925], [4.039, 5.52, 12.898], [4.003, 7.018, 14.841], [5.994, 8.464, 14.833], [5.994, 9.807, 12.868], [-0.003, 0.023, 16.925], [0.001, 1.519, 18.862], [1.998, 2.934, 18.876], [1.998, 4.262, 16.827], [-0.0, 0.091, 20.855], [-0.0, 1.502, 22.856], [1.998, 2.916, 22.873], [1.998, 4.329, 20.878], [-0.0, 0.092, 24.855], [-0.0, 1.504, 26.852], [1.998, 2.917, 26.872], [1.998, 4.329, 24.872], [-0.001, 0.106, 28.854], [0.002, 1.445, 30.895], [1.998, 2.856, 30.809], [1.998, 4.345, 28.865], [-0.001, 5.679, 16.914], [0.001, 7.164, 18.861], [1.998, 8.58, 18.861], [1.998, 9.913, 16.812], [0.0, 5.741, 20.857], [-0.0, 7.155, 22.855], [1.998, 8.569, 22.868], [1.998, 9.979, 20.866], [0.0, 5.744, 24.855], [-0.0, 7.156, 26.852], [1.998, 8.57, 26.875], [1.998, 9.98, 24.871], [0.0, 5.758, 28.853], [0.001, 7.091, 30.897], [1.998, 8.503, 30.824], [1.998, 9.995, 28.875], [3.999, 0.023, 16.925], [3.995, 1.519, 18.862], [5.994, 2.931, 18.862], [5.994, 4.263, 16.81], [3.996, 0.091, 20.855], [3.996, 1.502, 22.856], [5.994, 2.917, 22.869], [5.994, 4.328, 20.868], [3.996, 0.092, 24.855], [3.996, 1.504, 26.852], [5.994, 2.918, 26.875], [5.994, 4.329, 24.871], [3.996, 0.106, 28.854], [3.994, 1.445, 30.895], [5.994, 2.854, 30.823], [5.994, 4.344, 28.874], [3.997, 5.679, 16.914], [3.995, 7.164, 18.861], [5.994, 8.575, 18.867], [5.994, 9.914, 16.826], [3.995, 5.741, 20.857], [3.996, 7.155, 22.855], [5.994, 8.569, 22.869], [5.994, 9.978, 20.869], [3.996, 5.744, 24.855], [3.996, 7.156, 26.852], [5.994, 8.57, 26.874], [5.994, 9.98, 24.871], [3.995, 5.758, 28.853], [3.995, 7.091, 30.897], [5.994, 8.498, 30.816], [5.994, 9.994, 28.872]]}, "run_times": ["r²SCAN+rVV10 relaxation of a strained layer in VASP, 2 runs (4 to 32 atoms): 121 to 758 s each on 16 vCPUs (AMD EPYC, Intel Xeon).", "r²SCAN and HSE06 levels of a strained layer in VASP, 2 runs (4 to 32 atoms): 358 to 413 s each on 16 vCPUs (AMD EPYC).", "r²SCAN levels of a strained layer, without and with spin–orbit coupling, in VASP, 2 runs (4 to 32 atoms): 45 to 247 s each on 16 vCPUs (AMD EPYC, Intel Xeon).", "r²SCAN relaxation of the superlattice in VASP (128 atoms): 1,359 s on 60 vCPUs (AMD EPYC)."]}